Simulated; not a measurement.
{"series": "Wet etching by water, with 3 further water molecules: Si–NHSiH₃, with NH₂ or H on the centre", "what_changes": "the number of H groups on the centre", "about": "These values are gathered from the members' own records, and the series may have further members that aren't given here. A pair of members is compared in the methods that have both. The methods disagree on it if two put it in opposite orders, each by more than any stated margin, and it's otherwise too close to tell if one is within that margin. Signs are counted likewise. A percentage is null where the mean size is within the margin. Agreement between methods doesn't show that they're right.", "quantities": [{"quantity": "the free-energy barrier at 25 °C, in kJ/mol, as the largest rise from the separate reactants, their complex or an intermediate", "methods_and_checks": ["Each cluster is a free molecule, whose name gives the bond that breaks after a dash, or as atoms 1 and 2 of its SMILES, and one step's rate isn't a film's etch rate. The functionals' values are def2-TZVPD single points by PySCF 2.15.1, in SMD water unless another continuum is named, on B3LYP-D4's structures, which a learned potential proposed, and with B3LYP-D4's vibrations. Any CCSD(T) is Psi4 1.11's DLPNO, with MP2's correction to the basis limit and ωB97M-V's solvation. The separate reactants are the cluster alone, and the etchant with its waters, each at 1 mol/L but for water, which is pure. Every method's barrier is along the path whose top is the lowest found by ωB97M-V, though it may start from a minimum beside that path, and every method's highest free energy is on that same path, which needn't be the lowest by the other methods. These calculations missed their check against measurements. ωB97M-V's barriers are 13 kJ/mol (17%) off on average for molecules in water, and order 49 of 53 clearly different pairs rightly, but its differences are about as far off as the measured ones are large. Against films' etch rates it's 27 kJ/mol (30%) off for Si, Ge and their compounds, and 44 (54%) too low for metals' oxides. It orders only 24 of 35 clear pairs of films rightly, and wrongly makes nitride faster than silica in dilute HF, and Ge slower than Si in H₂O₂."], "members": [{"member": "Si(NH₂)₃–NHSiH₃", "note": "Associative.", "ωB97M-V": 77.1, "PBE0-D3(BJ)": 71.1, "r²SCAN-D4": 64.7, "LC-ωPBE-D3(BJ)": 73.9, "CCSD(T)": 85.9, "ωB97M-V in C-PCM": 80.5}, {"member": "SiH(NH₂)₂–NHSiH₃", "note": "Associative.", "ωB97M-V": 74.8, "PBE0-D3(BJ)": 67.4, "r²SCAN-D4": 62.4, "LC-ωPBE-D3(BJ)": 70.8, "CCSD(T)": 83.1, "ωB97M-V in C-PCM": 78.2}, {"member": "SiH₂(NH₂)–NHSiH₃", "note": "Associative.", "ωB97M-V": 82.6, "PBE0-D3(BJ)": 74.3, "r²SCAN-D4": 69.5, "LC-ωPBE-D3(BJ)": 78.9, "CCSD(T)": 89.8, "ωB97M-V in C-PCM": 84.2}, {"member": "SiH₃–NHSiH₃", "note": "Associative. Its record lists a doubt.", "ωB97M-V": 99.1, "PBE0-D3(BJ)": 90.0, "r²SCAN-D4": 86.5, "LC-ωPBE-D3(BJ)": 92.3, "CCSD(T)": 110.4, "ωB97M-V in C-PCM": 102.5}], "agreement": {"margin": 4.0, "all methods": {"on_each_member's_sign": {"agree": 4, "disagree": 0}, "on_each_pair's_order": {"agree": 4, "disagree": 0, "too_close_to_tell": 2}}, "PBE0-D3(BJ) against ωB97M-V": {"on_each_member's_sign": {"agree": 4, "disagree": 0}, "on_each_pair's_order": {"agree": 4, "disagree": 0, "too_close_to_tell": 2}, "mean_difference": -7.7, "mean_absolute_difference_as_percent_of_the_mean_size": 9.2, "mean_absolute_difference_in_changes_between_members_as_percent_of_their_mean_size": 13.0}, "r²SCAN-D4 against ωB97M-V": {"on_each_member's_sign": {"agree": 4, "disagree": 0}, "on_each_pair's_order": {"agree": 5, "disagree": 0, "too_close_to_tell": 1}, "mean_difference": -12.6, "mean_absolute_difference_as_percent_of_the_mean_size": 15.1, "mean_absolute_difference_in_changes_between_members_as_percent_of_their_mean_size": 2.9}, "LC-ωPBE-D3(BJ) against ωB97M-V": {"on_each_member's_sign": {"agree": 4, "disagree": 0}, "on_each_pair's_order": {"agree": 5, "disagree": 0, "too_close_to_tell": 1}, "mean_difference": -4.42, "mean_absolute_difference_as_percent_of_the_mean_size": 5.3, "mean_absolute_difference_in_changes_between_members_as_percent_of_their_mean_size": 14.2}, "CCSD(T) against ωB97M-V": {"on_each_member's_sign": {"agree": 4, "disagree": 0}, "on_each_pair's_order": {"agree": 4, "disagree": 0, "too_close_to_tell": 2}, "mean_difference": 8.9, "mean_absolute_difference_as_percent_of_the_mean_size": 10.7, "mean_absolute_difference_in_changes_between_members_as_percent_of_their_mean_size": 16.3}, "ωB97M-V in C-PCM against ωB97M-V": {"on_each_member's_sign": {"agree": 4, "disagree": 0}, "on_each_pair's_order": {"agree": 4, "disagree": 0, "too_close_to_tell": 2}, "mean_difference": 2.95, "mean_absolute_difference_as_percent_of_the_mean_size": 3.5, "mean_absolute_difference_in_changes_between_members_as_percent_of_their_mean_size": 6.9}}}, {"quantity": "the path's highest free energy above the separate reactants at 25 °C, in kJ/mol", "methods_and_checks": ["Each cluster is a free molecule, whose name gives the bond that breaks after a dash, or as atoms 1 and 2 of its SMILES, and one step's rate isn't a film's etch rate. The functionals' values are def2-TZVPD single points by PySCF 2.15.1, in SMD water unless another continuum is named, on B3LYP-D4's structures, which a learned potential proposed, and with B3LYP-D4's vibrations. Any CCSD(T) is Psi4 1.11's DLPNO, with MP2's correction to the basis limit and ωB97M-V's solvation. The separate reactants are the cluster alone, and the etchant with its waters, each at 1 mol/L but for water, which is pure. Every method's barrier is along the path whose top is the lowest found by ωB97M-V, though it may start from a minimum beside that path, and every method's highest free energy is on that same path, which needn't be the lowest by the other methods. These calculations missed their check against measurements. ωB97M-V's barriers are 13 kJ/mol (17%) off on average for molecules in water, and order 49 of 53 clearly different pairs rightly, but its differences are about as far off as the measured ones are large. Against films' etch rates it's 27 kJ/mol (30%) off for Si, Ge and their compounds, and 44 (54%) too low for metals' oxides. It orders only 24 of 35 clear pairs of films rightly, and wrongly makes nitride faster than silica in dilute HF, and Ge slower than Si in H₂O₂."], "members": [{"member": "Si(NH₂)₃–NHSiH₃", "ωB97M-V": 77.1, "PBE0-D3(BJ)": 71.1, "r²SCAN-D4": 64.7, "LC-ωPBE-D3(BJ)": 73.9, "CCSD(T)": 85.9, "ωB97M-V in C-PCM": 80.5}, {"member": "SiH(NH₂)₂–NHSiH₃", "ωB97M-V": 74.8, "PBE0-D3(BJ)": 67.4, "r²SCAN-D4": 62.4, "LC-ωPBE-D3(BJ)": 70.8, "CCSD(T)": 83.1, "ωB97M-V in C-PCM": 78.2}, {"member": "SiH₂(NH₂)–NHSiH₃", "ωB97M-V": 82.6, "PBE0-D3(BJ)": 74.3, "r²SCAN-D4": 69.5, "LC-ωPBE-D3(BJ)": 78.9, "CCSD(T)": 89.8, "ωB97M-V in C-PCM": 84.2}, {"member": "SiH₃–NHSiH₃", "ωB97M-V": 99.1, "PBE0-D3(BJ)": 90.0, "r²SCAN-D4": 86.5, "LC-ωPBE-D3(BJ)": 92.3, "CCSD(T)": 110.4, "ωB97M-V in C-PCM": 102.5}], "agreement": {"margin": 4.0, "all methods": {"on_each_member's_sign": {"agree": 4, "disagree": 0}, "on_each_pair's_order": {"agree": 4, "disagree": 0, "too_close_to_tell": 2}}, "PBE0-D3(BJ) against ωB97M-V": {"on_each_member's_sign": {"agree": 4, "disagree": 0}, "on_each_pair's_order": {"agree": 4, "disagree": 0, "too_close_to_tell": 2}, "mean_difference": -7.7, "mean_absolute_difference_as_percent_of_the_mean_size": 9.2, "mean_absolute_difference_in_changes_between_members_as_percent_of_their_mean_size": 13.0}, "r²SCAN-D4 against ωB97M-V": {"on_each_member's_sign": {"agree": 4, "disagree": 0}, "on_each_pair's_order": {"agree": 5, "disagree": 0, "too_close_to_tell": 1}, "mean_difference": -12.6, "mean_absolute_difference_as_percent_of_the_mean_size": 15.1, "mean_absolute_difference_in_changes_between_members_as_percent_of_their_mean_size": 2.9}, "LC-ωPBE-D3(BJ) against ωB97M-V": {"on_each_member's_sign": {"agree": 4, "disagree": 0}, "on_each_pair's_order": {"agree": 5, "disagree": 0, "too_close_to_tell": 1}, "mean_difference": -4.42, "mean_absolute_difference_as_percent_of_the_mean_size": 5.3, "mean_absolute_difference_in_changes_between_members_as_percent_of_their_mean_size": 14.2}, "CCSD(T) against ωB97M-V": {"on_each_member's_sign": {"agree": 4, "disagree": 0}, "on_each_pair's_order": {"agree": 4, "disagree": 0, "too_close_to_tell": 2}, "mean_difference": 8.9, "mean_absolute_difference_as_percent_of_the_mean_size": 10.7, "mean_absolute_difference_in_changes_between_members_as_percent_of_their_mean_size": 16.3}, "ωB97M-V in C-PCM against ωB97M-V": {"on_each_member's_sign": {"agree": 4, "disagree": 0}, "on_each_pair's_order": {"agree": 4, "disagree": 0, "too_close_to_tell": 2}, "mean_difference": 2.95, "mean_absolute_difference_as_percent_of_the_mean_size": 3.5, "mean_absolute_difference_in_changes_between_members_as_percent_of_their_mean_size": 6.9}}}, {"quantity": "the free energy of the whole reaction with the neutral reagent, between separate molecules with no explicit water at 25 °C, in kJ/mol", "methods_and_checks": ["Each cluster is a free molecule, whose name gives the bond that breaks after a dash, or as atoms 1 and 2 of its SMILES, and one step's rate isn't a film's etch rate. The functionals' values are def2-TZVPD single points by PySCF 2.15.1, in SMD water unless another continuum is named, on B3LYP-D4's structures, which a learned potential proposed, and with B3LYP-D4's vibrations. Any CCSD(T) is Psi4 1.11's DLPNO, with MP2's correction to the basis limit and ωB97M-V's solvation. The separate reactants are the cluster alone, and the etchant with its waters, each at 1 mol/L but for water, which is pure.", "Against eight measured equilibria, ωB97M-V's net reactions are 28 kJ/mol (109%) too favourable for the four in which HF replaces a borate's OH, and 6 (47%) off on average for the rest."], "members": [{"member": "Si(NH₂)₃–NHSiH₃", "ωB97M-V": -40.0, "PBE0-D3(BJ)": -36.6, "r²SCAN-D4": -42.0, "LC-ωPBE-D3(BJ)": -35.9, "CCSD(T)": -38.2, "ωB97M-V in C-PCM": -43.5}, {"member": "SiH(NH₂)₂–NHSiH₃", "ωB97M-V": -40.8, "PBE0-D3(BJ)": -37.3, "r²SCAN-D4": -42.8, "LC-ωPBE-D3(BJ)": -36.9, "CCSD(T)": -38.9, "ωB97M-V in C-PCM": -44.4}, {"member": "SiH₂(NH₂)–NHSiH₃", "ωB97M-V": -39.9, "PBE0-D3(BJ)": -36.3, "r²SCAN-D4": -41.1, "LC-ωPBE-D3(BJ)": -36.1, "CCSD(T)": -37.4, "ωB97M-V in C-PCM": -43.4}, {"member": "SiH₃–NHSiH₃", "ωB97M-V": -29.9, "PBE0-D3(BJ)": -26.4, "r²SCAN-D4": -31.8, "LC-ωPBE-D3(BJ)": -26.0, "CCSD(T)": -27.7, "ωB97M-V in C-PCM": -34.2}], "agreement": {"margin": 4.0, "all methods": {"on_each_member's_sign": {"agree": 4, "disagree": 0}, "on_each_pair's_order": {"agree": 3, "disagree": 0, "too_close_to_tell": 3}}, "PBE0-D3(BJ) against ωB97M-V": {"on_each_member's_sign": {"agree": 4, "disagree": 0}, "on_each_pair's_order": {"agree": 3, "disagree": 0, "too_close_to_tell": 3}, "mean_difference": 3.5, "mean_absolute_difference_as_percent_of_the_mean_size": 9.3, "mean_absolute_difference_in_changes_between_members_as_percent_of_their_mean_size": 1.8}, "r²SCAN-D4 against ωB97M-V": {"on_each_member's_sign": {"agree": 4, "disagree": 0}, "on_each_pair's_order": {"agree": 3, "disagree": 0, "too_close_to_tell": 3}, "mean_difference": -1.78, "mean_absolute_difference_as_percent_of_the_mean_size": 4.7, "mean_absolute_difference_in_changes_between_members_as_percent_of_their_mean_size": 7.6}, "LC-ωPBE-D3(BJ) against ωB97M-V": {"on_each_member's_sign": {"agree": 4, "disagree": 0}, "on_each_pair's_order": {"agree": 3, "disagree": 0, "too_close_to_tell": 3}, "mean_difference": 3.92, "mean_absolute_difference_as_percent_of_the_mean_size": 10.4, "mean_absolute_difference_in_changes_between_members_as_percent_of_their_mean_size": 2.7}, "CCSD(T) against ωB97M-V": {"on_each_member's_sign": {"agree": 4, "disagree": 0}, "on_each_pair's_order": {"agree": 3, "disagree": 0, "too_close_to_tell": 3}, "mean_difference": 2.1, "mean_absolute_difference_as_percent_of_the_mean_size": 5.6, "mean_absolute_difference_in_changes_between_members_as_percent_of_their_mean_size": 7.3}, "ωB97M-V in C-PCM against ωB97M-V": {"on_each_member's_sign": {"agree": 4, "disagree": 0}, "on_each_pair's_order": {"agree": 3, "disagree": 0, "too_close_to_tell": 3}, "mean_difference": -3.73, "mean_absolute_difference_as_percent_of_the_mean_size": 9.9, "mean_absolute_difference_in_changes_between_members_as_percent_of_their_mean_size": 7.6}}}]}